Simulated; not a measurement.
{"formula": "Co2MnGa", "space_group": "Fm-3m", "property": "dilute substitutional solute", "of": {"solute": "Sr"}, "method": {"name": "r²SCAN supercell, relaxed in a fixed cell and corrected for its strain", "program": "dft", "known_error": "In pure non-magnetic metals, plain r²SCAN missed 22 measured heats of solution by 0.13 eV on average and up to 0.5, 32 changes of volume by 0.6 Å³ and up to 3.8, with transition metals' the worst, and 18 bindings with a vacancy by 0.07 eV and up to 0.2, and all three heats at saturation were 0.3 to 0.7 eV too high; no compound was checked; no magnet was checked in this functional."}, "notes": ["One atom of Sr took the place of one of Mn or Co or Ga in a ferromagnetic supercell of 64 atoms that repeats every 9.8 Å, and the atoms were relaxed in the fixed cell. Each of three unlike sites was calculated.", "The remaining notes are on the crystal's structure and ground state.", "r²SCAN puts the magnetic metals Cr, Fe and Co too low in energy beside many of their compounds, so one that has been made can seem unstable, most of all where that element is among its competing phases.", "r²SCAN can give a metal moments that are too large, or that the real one lacks, and can choose the wrong order."], "values": {"replaces": "Mn", "heat_of_solution_from_its_element_eV": 4.72, "chemical_potential_of_the_replaced_atom_for_that_heat_from_its_element_eV": -0.34, "heat_of_solution_at_saturation_eV": 5.71, "change_of_volume_Å3_per_solute_atom": 15.9, "solute_moment_μB": -0.1}, "structure": {"cell": {"a": 5.677}, "sites": [["Co", "8c", 0.25, 0.25, 0.25], ["Mn", "4a", 0, 0, 0], ["Ga", "4b", 0.5, 0.5, 0.5]], "relaxed_in": "r²SCAN", "starting_structure": "a calculated one from the Materials Project"}, "ground_state": {"method": "r²SCAN", "program": "dft", "energy_above_hull_meV_per_atom": 1, "magnetic_order": "ferromagnetic"}, "notes_on_the_results": {"notes": ["Its heat of solution on Mn is 4.72 eV, counted from fcc Sr (space group Fm-3m, ferromagnetic in r²SCAN, unlike the real metal; the moments lower that metal by about 8 meV per Sr atom). That is for the growth of the host that favours the solute most, with a chemical potential, counted from the element at 0 K, of −0.34 eV for Mn, in equilibrium with solid Mn₄Co₁₁Ga₅ (structure by analogy), solid Mn₂CoGa from our own calculations and solid Mn₂Co₅Ga₃ (structure by analogy). The heat would be 4.79 eV on Co and 5.23 eV on Ga, in the growth that favours each. So those differences needn't be site preferences. The Sr prefers the site of Mn to that of Co by 0.08 eV where the host is grown poorest in Mn or Co or Ga. At saturation the heat on Mn is 5.71 eV, with chemical potentials, counted from the elements at 0 K, of −0.95 eV for Sr and −0.30 eV for Mn, in equilibrium with solid Mn₄Co₁₁Ga₅ (structure by analogy), solid Mn₂CoGa from our own calculations, solid Mn₂Co from our own calculations and solid SrGa₂ from the Materials Project. That heat depends on how stable solid Mn₄Co₁₁Ga₅, solid Mn₂CoGa and solid Mn₂Co really are, for which only a predicted structure was used. The higher the heat at saturation, the less dissolves.", "With the Sr on Mn, relaxing moves the nearest atoms: 8 Co by 0.14 Å outwards; 6 Ga by 0.07 Å outwards. The Sr stays on the site, and as nearest neighbours has 8 Co at 2.60 Å and 6 Ga at 2.91 Å. By the cell's stress and the host's bulk modulus, each atom of Sr would swell the crystal by 15.9 Å³, or 139% of a mean atom's volume. For the fixed cell's strain, 0.13 eV has been taken off its energy there. For a large misfit, larger cells changed the heats by up to 0.2 eV in our three tests, and may change them by more. The Sr has a moment of 0.12 μB, against the host's. It changes the crystal's net moment by −5.91 μB.", "On Co the Sr would change the volume by +26.6 Å³, has next to no moment, and has 4 Mn at 2.62 Å, 4 Ga at 2.70 Å and 6 Co at 2.86 Å. On Ga it would change the volume by +17.0 Å³, has next to no moment, and has 8 Co at 2.55 Å and 6 Mn at 2.94 Å.", "No site between the atoms was calculated. Each cell was relaxed again after the Sr had been pushed 0.3 Å off its place, so that no symmetry could hold it. That gained no more than 0.02 eV. A lower form may still have been missed. Zero-point motion and the entropy of vibrations are left out."]}, "run_times": {"this_property": ["Choice of a supercell: 3 s on 16 vCPUs (AMD EPYC).", "r²SCAN single point (4 atoms, 3,456 k-points, spin-polarised): 11 s on 4 vCPUs (AMD EPYC).", "r²SCAN single point, 2 runs (4 atoms, 3,456 k-points, spin-polarised): 10 to 11 s each on 4 vCPUs (AMD EPYC).", "r²SCAN single point, 3 runs (64 atoms, 6×6×6 k-mesh, spin-polarised): 79 s to 3.1 min each on 16 vCPUs (AMD EPYC), summing to 5.8 min.", "r²SCAN relaxation in a fixed cell, 9 runs (64 atoms, 3×3×3 k-mesh, spin-polarised): from 29 s (4 steps) to 4.5 min (5 steps) on 16 vCPUs (AMD EPYC), summing to 17 min.", "Together these used 6.2 vCPU-hours.", "Its runs, timed or not, include those on the perfect crystal, but not any shared ones behind its elements' energies and its competing phases."]}}